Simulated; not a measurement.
{"formula": "Ca3Rh2As4", "space_group": "C2/m", "property": "orbital make-up of the electronic states", "method": {"name": "r²SCAN, with Löwdin's projections of the states", "program": "our DFT code", "known_error": "In our tests on 61 crystals, our DFT code and VASP agreed within 0.05 eV on a centre and 1 point on a share nine times in ten, but another choice of orbitals often changes a share by 10 to 60% of itself, and typically moves a centre by 0.1 eV, or by 0.3 for an early metal's d and 0.7 for a metal's p."}, "notes": ["Our DFT code projects the states on free atoms' orbitals, made orthogonal by Löwdin's method, and our own script averages over energy, so counts and shares are approximate.", "A shell's centre is the mean energy of the middle 80% of its filled states, over all its element's atoms, and its marks are the means around their 10% and 90% points. Its count includes its share of the bonds, so a formally empty shell has one too.", "Energies are from the Fermi level, and states are counted down to −12 eV, or −17 for As 4s and As 4p. A shell may have gaps between its marks, so its centre is a mean and needn't be a level. Weight in a distant band can pull a mark far out, and the centre too.", "Densities of states are of both spins, and are converged to about 5%, except beside narrow peaks and in dips. Those at the Fermi level are averaged over about 0.1 eV, so beside a steep edge they take in its tail.", "The rest of the states lies in shells that aren't named, such as most elements' outer s, or in no orbital, as between the atoms. Most metals' empty p shells aren't projected on, so their neighbours' counts and shares take in part of that weight.", "The empty d shell of Ca is projected on for the shares, and not for the counts.", "The d shell of Ca is wide enough to take in part of the neighbours' states, so its weight at the Fermi level can be too high."], "structure": {"cell": {"a": 11.179, "b": 4.263, "c": 8.431, "beta": 111.18}, "sites": [["Ca", "2a", 0, 0, 0], ["Ca", "4i", 0.3794, 0, 0.2945], ["Rh", "4i", 0.3051, 0, 0.623], ["As", "4i", 0.0952, 0, 0.3895], ["As", "4i", 0.2949, 0, 0.9113]], "relaxed_in": "r²SCAN", "starting_structure": "a calculated one from the Alexandria database"}, "values": {"filled_shells": {"Rh 4d": {"electrons_per_atom": 8.4, "centre_eV": -3.1, "lower_mark_eV": -5.1, "upper_mark_eV": -1.1}, "As 4s": {"electrons_per_atom": 1.7, "centre_eV": -11.43, "lower_mark_eV": -12.3, "upper_mark_eV": -7.0}, "As 4p": {"electrons_per_atom": 4.0, "centre_eV": -3.44, "lower_mark_eV": -5.4, "upper_mark_eV": -0.9}}, "states_at_the_fermi_level_per_eV_per_atom": 0.34, "mean_states_per_eV_per_atom_in_ranges_from_the_fermi_level": {"−1.5 to 0 eV": 0.49, "−0.3 to 0 eV": 0.33, "0 to 0.3 eV": 0.52, "0 to 1.5 eV": 0.5}, "shares_at_the_fermi_level_percent": {"As 4p": 39, "Rh 4d": 36, "Ca 3d": 16, "As 4s": 3, "the rest": 6}, "states_at_the_fermi_level_per_eV_per_atom_of_its_element": {"Ca 3d": 0.17, "Rh 4d": 0.56, "As 4s": 0.021, "As 4p": 0.3}}, "ground_state": {"method": "r²SCAN", "program": "our DFT code", "energy_above_hull_meV_per_atom": 87, "magnetic_order": "none"}, "notes_on_the_results": {"notes": ["Within 1.5 eV of the Fermi level the density of states, per eV and atom and averaged over about 0.1 eV, is highest (0.69) at −1.25 eV. Within 1.5 eV of the Fermi level it is lowest (0.32) at −0.30 eV."]}, "run_times": {"this_property": ["Our DFT code, r²SCAN single point with density of states, 2 runs (9 atoms, 405 k-points, 2,601-point k-mesh for the density of states): 43 to 48 s each on 16 vCPUs (AMD EPYC).", "Of these, the runs added for the analysis of the shells (methods run: r²SCAN) used 11 vCPU-minutes.", "Of these, the runs added for the analysis of the Fermi level (methods run: r²SCAN) used 13 vCPU-minutes.", "A calculation may also rest on runs that weren't added for it."]}}